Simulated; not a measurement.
{"formula": "Ba4SrB3N6", "space_group": "Im-3m", "property": "optical response and colour of a metal", "method": {"name": "r²SCAN", "program": "dft", "known_error": "In our tests on 21 metals, its reflectance near 633 nm missed the measured one by 4 percentage points in the median, but by 19 to 28 in copper, TiN and AuAl₂, and in an earlier test by 38 in VN."}, "notes": ["The spectrum is that of independent particles, without local fields or spin–orbit coupling. The free electrons' damping isn't calculated, but taken as 0.1 eV. The transitions between bands are smeared by 0.1 eV, and their lifetimes, which would smooth peaks and dips, are left out.", "A reflectance is a flat surface's at normal incidence, and the colour is that of its mirror reflection in daylight. They and ε are means over polarisations. The film is free-standing and has that mean ε, and the sunlight is AM1.5G. The sphere is far smaller than the wavelength, and a value for a range is a mean over photon energy.", "The lowest plasmon is taken as the first energy at which ε₁ rises through zero with an ε₂ under 2, or under 5 if that zero is sharp. The strongest peak of energy loss can lie far higher."], "values": {"unscreened_plasma_energy_of_free_electrons_eV": 1.78, "lowest_plasmon_eV": 1.25, "interband_onset_eV": null, "width_of_clear_window_above_plasmon_eV": 0.57, "reflectance_percent": {"450 nm": 13, "550 nm": 9, "633 nm": 10, "650 nm": 11}, "permittivity_at_633_nm": {"ε1": 3.1, "ε2": 1.5}, "interband_ε2": {"0.5 eV": 13, "0.75 eV": 9.2, "1 eV": 1.3, "1.25 eV": 0.41, "1.5 eV": 0.29, "2 eV": 1.3, "3 eV": 0.35, "5 eV": 1.2}, "colour_CIELAB": {"L*": 37, "a*": 4, "b*": -8, "C*": 9}, "sunlight_absorbed_by_an_opaque_piece_percent": 77, "daylight_through_a_10_nm_film_percent": 90, "absorption_of_a_small_sphere_in_water_um2_per_um3": {"400 to 700 nm": 3.2, "700 to 1350 nm": 14}, "mean_interband_ε2_from_800_to_2500_nm": 4.4}, "structure": {"cell": {"a": 8.004}, "sites": [["Ba", "8c", 0.25, 0.25, 0.25], ["Sr", "2a", 0, 0, 0], ["B", "6b", 0, 0.5, 0.5], ["N", "12e", 0.3307, 0, 0]], "relaxed_in": "r²SCAN", "starting_structure": "a guess, made by putting other elements into another crystal's structure, and relaxing or resizing it with learned potentials"}, "ground_state": {"method": "r²SCAN", "program": "dft", "energy_above_hull_meV_per_atom": 47, "magnetic_order": "none"}, "notes_on_the_results": {"notes": ["With the transitions between bands, the lowest plasmon lies at 1.25 eV, where the mean ε₁ rises through zero and ε₂, with the free electrons' part, is 0.58.", "Up to 8 eV, the mean ε₂ of the transitions between bands has local peaks of 1.5 at 2.0 eV and 5.8 at 3.9 eV. It is already over 1 at 0.3 eV, the lowest energy that is looked at, so no onset is given. But it falls under 1 higher up. Counting only energies below 5 eV, it stays there longest from 2.10 eV, and that stretch ends at 3.32 eV. It stays under 1 from the plasmon up to 1.82 eV, which is a clear window of 0.57 eV.", "Between 0.5 and 5 eV, a small sphere of it in water absorbs with its most prominent peak at 1.02 eV, where its cross-section for each volume is 69 μm² per μm³ and ε is −3.2 + 1.5i. The sphere's plasmon needs ε₁ near −3.5 and a small ε₂.", "The remaining notes are on the crystal's structure and ground state.", "The ground state's Fermi level lies about 0.3 eV above a gap of about 2.8 eV, with 1 electron between them for every 14 atoms."]}, "run_times": {"this_property": ["r²SCAN single point with independent-particle optics (14 atoms, 7×7×7 k-mesh, 147 bands, k·p interpolation between the k-points): 75 s on 4 vCPUs (Intel Xeon)."]}}